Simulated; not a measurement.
{"formula": "Pb5Te4Se", "space_group": "I4/mmm", "property": "relaxed structure and formation energy", "method": {"name": "r²SCAN+rVV10", "program": "dft", "known_error": "On compounds with a large volume per atom in our tests, it missed measured formation enthalpies by 0.06 eV per atom and volumes by 1.7% on average. Its competing phases and elements may have used any of our builds. Put on one zero, their energies agreed within 0.13 meV per atom in nine of ten, but about one magnetic run in fifty ended in another state."}, "notes": ["A learned potential took the relaxation's first steps, and DFT finished it. No distortion of lower symmetry was looked for, except any that an order of spins or orbitals brings, so the crystal may be unstable against one.", "The hull is built from a list of measured and predicted phases of these elements, in the same method. Most of those were relaxed by a learned potential and then loosely by DFT, which in a few left the potential's cell as it was.", "Without spin–orbit coupling, which lowers free atoms of Tl, Pb, Bi and Po, the cohesive energy is too high.", "A label such as Pb1 counts that element's sites, in the structure's order.", "The formation energy is relative to fcc Pb, trigonal Te and trigonal Se.", "Our list of phases has no other structure of this formula, so none was compared.", "The relaxed crystal is itself among the listed phases, one from the Materials Project.", "Without spin–orbit coupling, the gap in r²SCAN+rVV10 of a compound of Pb, Bi or Po can be far wider than the real one, as it is in PbTe and Bi₂Te₃.", "With spin–orbit coupling a gap in r²SCAN+rVV10 is usually too narrow, so it needn't be nearer the real one than the gap without."], "structure": {"cell": {"a": 4.547, "c": 32.092}, "sites": [["Pb", "2a", 0, 0, 0], ["Pb", "4e", 0, 0, 0.2013], ["Pb", "4e", 0, 0, 0.4045], ["Te", "4e", 0, 0, 0.0998], ["Te", "4e", 0, 0, 0.3019], ["Se", "2b", 0, 0, 0.5]], "relaxed_in": "r²SCAN+rVV10", "before_relaxation": {"source": "a calculated one from the Materials Project", "space_group": "I4/mmm", "cell": {"a": 4.587, "c": 32.973}, "sites": [["Pb", "2a", 0, 0, 0], ["Pb", "4e", 0, 0, 0.2001], ["Pb", "4e", 0, 0, 0.4024], ["Te", "4e", 0, 0, 0.0998], ["Te", "4e", 0, 0, 0.3006], ["Se", "2b", 0, 0, 0.5]]}}, "values": {"formation_energy_eV_per_atom": -0.51, "energy_above_hull_meV_per_atom": 15, "cohesive_energy_eV_per_atom": 3.33, "band_gap_eV": 0.71, "gap_is_direct": true, "least_direct_gap_eV": 0.71, "density_g_per_cm3": 8.13, "volume_Å3_per_atom": 33.18, "magnetic_order": "none", "formation_energy_with_spin_orbit_eV_per_atom": -0.421, "band_gap_with_spin_orbit_eV": 0.0, "states_at_fermi_level_with_spin_orbit_per_eV_per_atom": null, "dimensions_of_bonding": 3, "is_polar": false, "nearest_neighbours_Å": {"Pb–Se": 3.06, "Pb–Te": 3.2}, "neighbours": {"Pb1": "2 Te at 3.20 Å and 4 Se at 3.22 Å [PbTe₂Se₄ octahedron]", "Pb2": "6 Te (4 at 3.22, 1 at 3.23 and 1 at 3.26 Å) [PbTe₆ octahedron]", "Pb3": "1 Se at 3.06 Å and 5 Te (4 at 3.22 and 1 at 3.29 Å) [PbSeTe₅ octahedron]", "Te1": "6 Pb (1 at 3.20, 4 at 3.22 and 1 at 3.26 Å)", "Te2": "6 Pb (4 at 3.22, 1 at 3.23 and 1 at 3.29 Å)", "Se": "6 Pb (2 at 3.06 and 4 at 3.22 Å)"}, "lowest_mixture_of_other_formulas": [{"formula": "PbTe", "space_group": "Fm-3m", "share_of_atoms": 0.8, "formation_energy_eV_per_atom": -0.489, "structure_is_from": "the Materials Project"}, {"formula": "PbSe", "space_group": "Fm-3m", "share_of_atoms": 0.2, "formation_energy_eV_per_atom": -0.669, "structure_is_from": "the Materials Project"}], "energy_above_that_mixture_meV_per_atom": 15}, "notes_on_the_results": {"notes": ["The values with spin–orbit coupling rest on a further run, with no atom moved. All the others leave it out. In our tests on four compounds of Pb, formation energies lay 0.12 eV per atom below measured enthalpies on average without the coupling, and 0.03 below with it. Its states at the Fermi level have no value with spin–orbit coupling, since the mesh of k-points doesn't resolve so few.", "Through its 2 Te and 4 Se, Pb1 shares edges with 12 Pb, and corners with 6 Pb (Pb–Se/Te–Pb 180°). Through its 6 Te, Pb2 shares edges with 12 Pb, and corners with 6 Pb (Pb–Te–Pb 176 to 180°). Through its 5 Te and 1 Se, Pb3 shares edges with 12 Pb, and corners with 6 Pb (Pb–Se/Te–Pb 175 to 180°).", "No moments survive from a start with parallel spins.", "The band gap is direct, at the zone-boundary point k = (0.5, 0, 0.5). Here k is in the reciprocal axes of the conventional cell.", "With spin–orbit coupling any gap is at most 0.02 eV."]}, "run_times": {"relaxation_and_ground_state": ["r²SCAN+rVV10 single point, 2 runs (10 atoms): 5 s (49 k-points) and 27 s (25 k-points, spin-polarised) on 4 vCPUs (AMD EPYC).", "r²SCAN+rVV10 single point (10 atoms, 128 k-points): 3 s on one H100 GPU.", "r²SCAN+rVV10 relaxation (10 atoms, 25 k-points, 5 steps): 7 s on 4 vCPUs (AMD EPYC 9R45).", "r²SCAN+rVV10 single point with band energies, 3 runs (10 atoms, 81 k-points): from 7 s (bands at 13 k-points) to 31 s (bands at 54 k-points) on 4 vCPUs, summing to 59 s.", "r²SCAN+rVV10+SOC single point with band energies (10 atoms, 49 k-points, bands at 10 k-points): 24 s on 4 vCPUs (Intel Xeon 6975P-C).", "r²SCAN+rVV10+SOC single point with density of states (10 atoms, 81 k-points, 648-point k-mesh for the density of states): 3.5 min on 16 vCPUs (Intel Xeon).", "Together these used 64 vCPU-minutes and 3 s of an H100."]}}